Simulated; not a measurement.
{"formula": "LaPtAs", "space_group": "P6_3/mmc", "property": "band gap", "method": {"name": "HSE06, without phonons or spin–orbit coupling, but for the values that name the coupling", "program": "dft", "known_error": "In our tests HSE06 closed several narrow gaps, of up to 0.3 eV, and an optical one of 0.75 eV. A zero can also be false where the real crystal has a lower symmetry."}, "structure": {"cell": {"a": 4.376, "c": 16.307}, "sites": [["La", "2a", 0, 0, 0], ["La", "2b", 0, 0, 0.25], ["Pt", "4f", "1/3", "2/3", 0.1289], ["As", "4f", "1/3", "2/3", 0.6214]], "relaxed_in": "r²SCAN", "starting_structure": "a calculated one from the Alexandria database"}, "values": {"band_gap_eV": 0.0, "band_gap_with_spin_orbit_eV": 0.0}, "ground_state": {"method": "r²SCAN", "program": "dft", "energy_above_hull_meV_per_atom": 0, "band_gap_eV": 0.0, "band_gap_with_spin_orbit_eV": 0.0, "magnetic_order": "none"}, "notes_on_the_results": {"notes": ["The valence and conduction bands overlap, by at least 0.57 eV.", "When HSE06 is made self-consistent with spin–orbit coupling, any gap is still under 0.05 eV."]}, "run_times": {"this_property": ["HSE06 single point with band energies (12 atoms, 72 k-points, bands at 5 k-points): 55 s on 16 vCPUs (AMD EPYC).", "HSE06+SOC single point (12 atoms, 72 k-points): 3.0 min on 32 vCPUs (AMD EPYC).", "Together these used 1.9 vCPU-hours."]}}